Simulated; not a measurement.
{"formula": "SrSn3Se4", "space_group": "Pm", "property": "Seebeck coefficient against doping and temperature", "of": {"carriers": "electrons"}, "method": {"name": "Boltzmann equation at a constant relaxation time, on HSE06's bands with spin–orbit coupling, as our own script fitted them to its levels and r²SCAN's", "program": "The DFT code and BoltzTraP2 26.3.1", "known_error": "In our tests on 16 doped crystals with gaps under 1 eV in r²SCAN, it missed 66 measured coefficients by 20 μV/K in the median, and nine in ten by under 70. Our checks add no k-points between the lines that a note describes, so a value can occasionally be off by several times what they show, above all where many bands cross near an edge, as in a supercell."}, "notes": ["Each mass is that of one parabolic band with as many electrons and the same conductivity or Seebeck coefficient. Those are of the electrons alone, and count the undoped crystal's own among them.", "The values without an axis are for grains of all orientations side by side. In so low a symmetry the axes are the conductivity's principal ones, which are found anew at each doping and temperature.", "While one sign of carrier conducts, the coefficient depends on how the relaxation time changes with energy, and not on its length. The second set of values has scattering in proportion to the density of states, which in doped crystals missed measurements by more, nearly always falling short, and sometimes had the wrong sign.", "Doping only moves the Fermi level in the static crystal's bands, which is crude at 10²¹ per cm³. Phonon drag and polarons are left out, and whether the crystal can be so doped or so heated isn't calculated."], "caution": "Some of these results are doubtful; see the notes after them.", "values": {"net_doping_per_cm3": [1e+18, 1e+19, 1e+20, 1e+21], "seebeck_coefficient_microvolt_per_K": {"300 K": [-418, -244, -106, -28], "600 K": [-546, -351, -172, -59], "900 K": [-527, -410, -223, -92]}, "seebeck_coefficient_with_scattering_by_density_of_states_microvolt_per_K": {"300 K": [-267, -107, -55, 7], "600 K": [-422, -236, -101, -3], "900 K": [-374, -311, -144, -21]}, "seebeck_coefficient_by_axis_microvolt_per_K": {"best conducting": {"300 K": [-442, -263, -109, -25], "600 K": [-554, -358, -172, -54], "900 K": [-511, -410, -220, -86]}, "second": {"300 K": [-410, -238, -109, -28], "600 K": [-550, -356, -181, -60], "900 K": [-527, -419, -232, -93]}, "third": {"300 K": [-387, -218, -92, -34], "600 K": [-522, -328, -156, -70], "900 K": [-571, -396, -213, -105]}}, "conductivity_over_relaxation_time_1e18_per_ohm_m_s": {"300 K": [0.099, 0.93, 8.2, 49], "600 K": [0.082, 0.81, 7.5, 49], "900 K": [0.08, 0.71, 6.7, 48]}, "conductivity_over_relaxation_time_by_axis_1e18_per_ohm_m_s": {"best conducting": {"300 K": [0.12, 1.2, 12, 67], "600 K": [0.12, 1.2, 11, 67], "900 K": [0.12, 1.0, 9.7, 65]}, "second": {"300 K": [0.099, 0.92, 7.8, 58], "600 K": [0.08, 0.79, 7.4, 56], "900 K": [0.082, 0.72, 6.9, 54]}, "third": {"300 K": [0.074, 0.65, 4.7, 23], "600 K": [0.049, 0.48, 4.0, 23], "900 K": [0.042, 0.38, 3.5, 24]}}, "undoped_seebeck_coefficient_microvolt_per_K": {"600 K": -18, "900 K": -38}, "undoped_seebeck_coefficient_with_scattering_by_density_of_states_microvolt_per_K": {"600 K": 196, "900 K": 180}, "undoped_seebeck_coefficient_by_axis_microvolt_per_K": {"best conducting": {"600 K": 63, "900 K": 32}, "second": {"600 K": 81, "900 K": -5}, "third": {"600 K": -717, "900 K": -493}}, "undoped_conductivity_over_relaxation_time_1e18_per_ohm_m_s": {"600 K": 0.0013, "900 K": 0.037}, "undoped_conductivity_over_relaxation_time_by_axis_1e18_per_ohm_m_s": {"best conducting": {"600 K": 0.002, "900 K": 0.059}, "second": {"600 K": 0.0015, "900 K": 0.04}, "third": {"600 K": 0.00044, "900 K": 0.012}}, "undoped_carriers_of_each_sign_per_cm3": {"600 K": 7800000000000000.0, "900 K": 2.6e+17}, "fermi_level_above_the_conduction_band_bottom_eV": {"300 K": [-0.04, 0.03, 0.13, 0.4], "600 K": [-0.17, -0.05, 0.1, 0.39], "900 K": [-0.32, -0.15, 0.05, 0.37]}, "conductivity_mass_in_electron_masses": {"300 K": [0.28, 0.3, 0.34, 0.57], "600 K": [0.34, 0.35, 0.38, 0.58], "900 K": [0.4, 0.4, 0.42, 0.59]}, "seebeck_mass_in_electron_masses": {"300 K": [0.55, 0.65, 0.83, 0.92], "600 K": [0.75, 0.77, 0.81, 1.0], "900 K": [0.81, 0.82, 0.84, 1.1]}, "highest_power_factor_over_relaxation_time_1e10_W_per_m_K2_s": {"300 K": 9.3, "600 K": 23, "900 K": 40}, "doping_at_that_power_factor_per_cm3": {"300 K": 8e+19, "600 K": 1e+20, "900 K": 1e+21}, "seebeck_coefficient_at_that_power_factor_microvolt_per_K": {"300 K": -118, "600 K": -151, "900 K": -92}, "with_a_coefficient_of_at_least_100_microvolt_per_K": {"highest_power_factor_over_relaxation_time_1e10_W_per_m_K2_s": {"900 K": null}, "doping_at_that_power_factor_per_cm3": {"900 K": null}, "seebeck_coefficient_at_that_power_factor_microvolt_per_K": {"900 K": null}}, "gap_of_these_bands_eV": 0.83}, "structure": {"cell": {"a": 4.446, "b": 4.222, "c": 11.818, "beta": 91.96}, "sites": [["Sr", "1a", 0, 0, 0], ["Sn", "1a", 0.2247, 0, 0.5064], ["Sn", "1b", 0.5238, 0.5, 0.7308], ["Sn", "1b", 0.7349, 0.5, 0.2398], ["Se", "1a", 0.3324, 0, 0.2499], ["Se", "1a", 0.9318, 0, 0.7358], ["Se", "1b", 0.4928, 0.5, 0.9598], ["Se", "1b", 0.8277, 0.5, 0.4642]], "relaxed_in": "r²SCAN+rVV10", "starting_structure": "a calculated one from the Open Quantum Materials Database"}, "ground_state": {"method": "r²SCAN+rVV10", "program": "dft", "energy_above_hull_meV_per_atom": 31, "magnetic_order": "none"}, "notes_on_the_results": {"notes": ["The bands are r²SCAN's, corrected by a fit to HSE06's own levels at 38 k-points. Near the edges the fit misses a point that is left out of it by about 3 meV, on average.", "The bands have a gap of 0.83 eV, against a gap of 0.69 eV in r²SCAN with spin–orbit coupling. HSE06 was made self-consistent on a thin k-mesh, which can widen a narrow gap by about 0.05 eV.", "Within 0.3 eV of their bottom, the conduction bands have minima at a point near k = (0, 0.39, 0) (2 valleys, in one spin–orbit branch), at a point near k = (0.48, 0, −0.19) (2 valleys, in one spin–orbit branch, 0.04 eV higher), at a point near k = (0, 0.39, 0) (2 valleys, in one spin–orbit branch, 0.07 eV higher) and at the zone-boundary point k = (0, 0.5, 0.5) (one valley, 0.16 eV higher). Here k is in the reciprocal axes of the conventional cell. Valleys with a barrier of under 15 meV between them count as one. Where the coupling parts the spins, a valley that is named for a point may lie beside it. Where two bands cross, the interpolation can make the crossing look like a valley.", "The sums count the calculated bands' states within 1.2 eV of the band edges, with BoltzTraP2's limit on the Fermi function's argument (fd._FD_XMAX) set to 60. For the second set, our script finds the mean squared velocity at each energy in bins of 0.005 meV, on up to eight randomly shifted k-meshes.", "BoltzTraP2 interpolated the bands from 1,990 k-points that symmetry leaves distinct, and misses further points near the edges by about 1 meV. The crystal's lattice planes lie up to 11.8 Å apart, so each k-point near a band edge was put on a line of 16 across the zone, at right angles to those planes. As a check, the sums were repeated with lines of half as many, and with a Fourier series that is smoother from one line to the next, each time with other random shifts. That changes the given tables of Seebeck coefficients and conductivities by 2% or less, with a coefficient's size taken as at least 86 μV/K and at most 500. Any that it changes by over 5%, or doesn't give, is null, as is an axis's coefficient wherever its conductivity is. So is any mass or power factor that rests on one, or itself changes by over 10%, or whose best doping isn't settled.", "The undoped crystal's own electrons and holes change the coefficient by 10 μV/K or more up to 10¹⁸ per cm³ at 900 K, and the second set's often at heavier doping and lower temperature too. Those values hang on the gap, and on giving electrons and holes the same relaxation time.", "The undoped values hang on the gap, and the coefficient above all on the assumption that electrons and holes have the same relaxation time. At 600 and 900 K the two sets disagree even in its sign, so the bands alone don't settle it. At 600 K they hold only for a perfect crystal, since a real one's defects can outnumber so few carriers. At 300 K so few carriers cross the gap that they aren't given.", "The highest power factor is sought among the dopings of 10¹⁷ to 10²¹ per cm³ that give the coefficient the carriers' own sign, and leave the Fermi level within 0.5 eV of the gap. At 900 K it is still rising at one of those limits. At 900 K its coefficient is under 100 μV/K in size, so the carriers' own conduction of heat would leave a poor thermoelectric.", "The remaining notes are on the crystal's structure and ground state.", "At its size, the gap in r²SCAN+rVV10 is typically 20 to 40% too narrow, by our tests, and can be under half the real one."]}, "run_times": {"this_property": ["r²SCAN single point, 2 runs (8 atoms): 11 s (50 k-points) and 24 s (196 k-points) on 4 vCPUs (Intel Xeon 6975P-C).", "r²SCAN single point with band energies, 3 runs (8 atoms, 100 k-points): from 18 s (bands at 8 k-points) to 64 s (bands at 178 k-points) on 4 vCPUs (Intel Xeon), summing to 1.9 min.", "r²SCAN+SOC single point with band energies, 21 runs (8 atoms, 100 k-points): from 16 s (bands at 10 k-points) to 2.3 min (bands at 122 k-points) on 16 vCPUs, summing to 27 min.", "Gaussian-process model of a hybrid's correction to the bands, 3 runs: 3 to 4 s each on 4 vCPUs (AMD EPYC), summing to 11 s.", "HSE06+SOC single point with band energies, 2 runs (8 atoms, 18 k-points, light settings): 3.1 min (bands at 12 k-points) and 3.8 min (bands at 18 k-points) on 16 vCPUs (AMD EPYC).", "BoltzTraP2, band interpolation and Boltzmann transport (8 atoms, 14 bands, 1,990 irreducible k-points): 1.9 min on 16 vCPUs (AMD EPYC).", "BoltzTraP2, band interpolation and Boltzmann transport, 2 runs (8 atoms, 14 bands): 74 s (1,118 irreducible k-points) and 79 s (1,990 irreducible k-points) on 4 vCPUs (AMD EPYC).", "BoltzTraP2, band interpolation and search for valleys (8 atoms, 14 bands, 534 irreducible k-points): 34 s on 4 vCPUs (AMD EPYC).", "Together these used 10 vCPU-hours."]}}